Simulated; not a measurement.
{"formula": "Cs3ScNp2Se6", "space_group": "C2/m", "property": "magnetic ordering temperature, exchange couplings and magnons", "method": {"name": "r²SCAN+rVV10 fit to collinear orders' energies, with a classical Monte Carlo", "program": "The DFT code and UppASD 6.0.2", "known_error": "Our tests had too few crystals with such spins to give its error."}, "notes": ["These values belong to the calculated collinear order, which may well not be the real one, and another order would have others.", "The couplings are from the energies of collinear orders, with the relaxed crystal held. 15 runs were made, in cells of up to 24 atoms. The k-meshes have 24 to 48 points.", "The Curie–Weiss temperature is much rougher than an ordering temperature, and can have the wrong sign where couplings compete.", "With the same couplings, quantum spins S would have mean-field and Curie–Weiss temperatures (S + 1)/S times as large as these classical ones.", "The remaining notes are on the crystal's structure and ground state.", "A partly filled 5f shell has several states in r²SCAN, and a calculation can end in one that is up to 0.1 eV per atom above the lowest, with another gap and another ranking of the magnetic orders.", "The ground state's moments on neptunium are the spins alone, without the orbital moments that spin–orbit coupling brings. The real moments on neptunium, and their order, may be quite different, or they may vanish.", "r²SCAN puts the filled 5f levels of neptunium too high and the empty ones too low, so the real gap may be much wider than r²SCAN's.", "The ground state's two gaps alone don't show whether spin–orbit coupling has inverted the bands.", "With spin–orbit coupling a gap in r²SCAN+rVV10 is usually too narrow, unless the bands are inverted, so it needn't be nearer the real one than the gap without.", "r²SCAN+rVV10 can choose the wrong magnetic order, or give one to a crystal that really has none."], "caution": "Some of these results are doubtful; see the notes after them.", "values": {"curie_temperature_K": null}, "structure": {"cell": {"a": 7.343, "b": 12.715, "c": 8.636, "beta": 106.48}, "sites": [["Cs", "2a", 0, 0, 0], ["Cs", "4g", 0, 0.3296, 0], ["Sc", "2d", 0, 0.5, 0.5], ["Np", "4h", 0, 0.1663, 0.5], ["Se", "4i", 0.2471, 0, 0.6866], ["Se", "8j", 0.2191, 0.3424, 0.6846]], "relaxed_in": "r²SCAN+rVV10", "starting_structure": "a calculated one from the Alexandria database"}, "ground_state": {"method": "r²SCAN+rVV10", "program": "dft", "energy_above_hull_meV_per_atom": 14, "magnetic_order": "ferromagnetic", "kind_of_order_is_decided_in_this_method": false}, "notes_on_the_results": {"notes": ["The fit is too poor for any of the figures below to be given as a value. Such a misfit comes from couplings of more than two spins, from orbitals that are filled differently in different orders, or from longer couplings than could be fitted.", "They are fitted to E = −Σ J e·e over pairs of unit vectors, so a positive J favours parallel spins. There are 6 couplings, out to 8.6 Å, which take in those of longer bonds. Of the couplings, 5 are too small to tell from none, and taken as none. The fit has no separate term for one bond within that reach, at 8.49 Å, so its coupling is either missing or taken in by others. The fit misses the energies by 43 meV per spin, where those energies span 200 meV per spin. The spins are Np 4.0 μB, by the orders' net moments. Spin–orbit coupling is left out, and the functional describes the f moments of Np badly, so what follows may be far from the truth.", "The chief couplings in meV, each with the first atom's number of such neighbours: Np–Np +29.0 (2 at 8.64 Å).", "All of one atom's couplings add up to: Np +57.9 meV.", "In the model this order is stable against every small turn, so no spiral, canting or other order lies lower.", "In a classical Monte Carlo (UppASD) it orders at 4.8 K, against 224 K in mean field. Its couplings of over a twentieth of the strongest join the spins only into chains. The Monte Carlo's figure then rests on what little holds the order together, and on the shape of the sample that was simulated, so it isn't given as a value. Whether and where the real crystal orders would also depend on quantum fluctuations and on the anisotropy, which is left out. The Curie–Weiss temperature is +224 K for these classical spins.", "Magnons, by UppASD's linear spin-wave theory without anisotropy: their band is 58 meV wide, and the long waves depend too much on distant couplings to be settled.", "The remaining notes are on the crystal's structure and ground state.", "The magnetic order is undecided, since the lowest states are too close to rank with confidence.", "The gap depends on the order: in r²SCAN+rVV10 and on the same k-points, another state, with opposed spins and no net moment, has a gap that is 0.12 eV wider."]}, "run_times": {"this_property": ["r²SCAN+rVV10 single point, 15 runs (spin-polarised): from 45 s (12 atoms, 48 k-points) to 14 min (24 atoms, 30 k-points) on 16 vCPUs (Intel Xeon), summing to 62 min.", "UppASD, classical Heisenberg Monte Carlo temperature scan with the model's ground state and spin waves (2 spins and 2 couplings per cell, supercells of some thousands of spins): 29 s on 16 vCPUs (AMD EPYC).", "Together these used 17 vCPU-hours."]}}